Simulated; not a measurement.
{"formula": "Nb2V4Sn3C3", "space_group": "C2/c", "property": "relaxed structure and formation energy", "method": {"name": "r²SCAN", "program": "dft", "known_error": "On magnetic metals in our tests, it missed measured formation enthalpies by 0.08 eV per atom and volumes by 2% on average. Its competing phases and elements may have used any of our builds. Put on one zero, their energies agreed within 0.13 meV per atom in nine of ten, but about one magnetic run in fifty ended in another state."}, "notes": ["A learned potential took the relaxation's first steps, and DFT finished it. No distortion of lower symmetry was looked for, except any that an order of spins or orbitals brings, so the crystal may be unstable against one.", "The values with spin–orbit coupling rest on a further run, with no atom moved and the spins started along c. All the others leave it out.", "The hull is built from a list of measured and predicted phases of these elements, in the same method. Most of those were relaxed by a learned potential and then loosely by DFT, which in a few left the potential's cell as it was.", "In our tests the cohesive energies of 22 transition metals missed by 0.4 eV per atom on average, and a compound carries its elements' errors in proportion.", "The states at the Fermi level are averaged over about 0.1 eV.", "A label such as V1 counts that element's sites, in the structure's order.", "Our list of phases has no other structure of this formula, so none was compared.", "r²SCAN puts grey tin, the reference for Sn, about 0.1 eV per atom too far below white tin, the metal (against the real difference in Mehl et al., arXiv:2010.07168). So a metal's formation energy can be about 0.1 eV too high for each Sn atom, as our fit to measured intermetallics also finds, with a wide scatter. That changes its energy above the hull only where elemental Sn is a competing phase.", "r²SCAN can give a metal moments that are too large, or that the real one lacks, and can choose the wrong order."], "values": {"formation_energy_eV_per_atom": -0.403, "energy_above_hull_meV_per_atom": 45, "cohesive_energy_eV_per_atom": 5.75, "band_gap_eV": 0.0, "states_at_fermi_level_per_eV_per_atom": 0.52, "unenhanced_sommerfeld_coefficient_mJ_per_K2_per_mol_of_atoms": 1.23, "density_g_per_cm3": 7.53, "volume_Å3_per_atom": 14.36, "magnetic_order": "antiferromagnetic", "kind_of_order_is_decided_in_this_method": true, "net_moment_μB_per_formula_unit": 0.0, "formation_energy_with_spin_orbit_eV_per_atom": -0.403, "band_gap_with_spin_orbit_eV": 0.0, "states_at_fermi_level_with_spin_orbit_per_eV_per_atom": 0.52, "dimensions_of_bonding": 3, "is_polar": false, "nearest_neighbours_Å": {"V–C": 2.06, "Nb–C": 2.15, "V–Sn": 2.9}, "neighbours": {"Nb": "3 C (1 at 2.15 and 2 at 2.18 Å), 8 V at 2.82 to 3.17 Å, 1 Nb at 2.90 Å and 3 Sn (2 at 2.92 and 1 at 2.93 Å)", "V1 and V2": "3 C at 2.06 to 2.09 Å, 5 V (2 at 2.73 and 3 at 3.16 Å), 4 Nb at 2.82 to 3.17 Å and 3 Sn at 2.90 to 2.91 Å", "Sn1 and Sn2": "4 V at 2.90 to 2.91 Å, 2 Nb at 2.92 to 2.93 Å and 6 Sn at 3.06 to 3.36 Å", "C1 and C2": "4 V at 2.06 to 2.09 Å and 2 Nb at 2.15 to 2.18 Å [CV₄Nb₂ octahedron, angles 82 to 99°]"}, "lowest_mixture_of_other_formulas": [{"formula": "V2C", "space_group": "Pnma", "share_of_atoms": 0.5, "formation_energy_eV_per_atom": -0.572, "structure_is_by_analogy": true}, {"formula": "Nb2SnC", "space_group": "P6_3/mmc", "share_of_atoms": 0.333, "formation_energy_eV_per_atom": -0.486, "structure_is_from": "the Materials Project"}, {"formula": "Sn", "share_of_atoms": 0.167}], "energy_above_that_mixture_meV_per_atom": 45}, "structure": {"cell": {"a": 9.481, "b": 5.468, "c": 13.666, "beta": 103.36}, "sites": [["Nb", "8f", 0.0545, 0.0829, 0.9148], ["V", "8f", 0.1088, 0.4165, 0.0766], ["V", "8f", 0.2246, 0.4165, 0.4235], ["Sn", "4e", 0, 0.5624, 0.25], ["Sn", "8f", 0.1772, 0.0936, 0.2502], ["C", "4c", 0.25, 0.25, 0], ["C", "8f", 0.0854, 0.2568, 0.5]], "relaxed_in": "r²SCAN", "before_relaxation": {"source": "a calculated one from the Open Quantum Materials Database", "space_group": "C2/c", "cell": {"a": 9.499, "b": 5.478, "c": 13.675, "beta": 103.31}, "sites": [["Nb", "8f", 0.0543, 0.0825, 0.9144], ["V", "8f", 0.1084, 0.4151, 0.0756], ["V", "8f", 0.2259, 0.4171, 0.4244], ["Sn", "4e", 0, 0.5628, 0.25], ["Sn", "8f", 0.177, 0.0929, 0.2501], ["C", "4c", 0.25, 0.25, 0], ["C", "8f", 0.0864, 0.2598, 0.5]]}}, "notes_on_the_results": {"notes": ["Through its 3 C, Nb shares edges with 1 Nb and 2 V, and corners with 1 Nb (Nb–C–Nb 180°) and 8 V. Through its 3 C, each V shares edges with 1 Nb and 2 V, and corners with 4 Nb and 5 V (V–C–V 98 to 180°). That count leaves out Sn.", "The formation energy is relative to bcc Nb, bcc V, grey Sn and graphite.", "The V₂C in the mixture lies 9 meV per atom below a measured form, which is in space group Pbcn (COD 1533881)."]}, "run_times": {"relaxation_and_ground_state": ["The learned potential PET-OMat, first guess at the structure, which DFT may not use (24 atoms): 7 s on 4 vCPUs (AMD EPYC).", "r²SCAN single point, 57 runs: from 11 s (24 atoms, 120 k-points, light settings) to 4.8 min (24 atoms, 120 k-points, spin-polarised, light settings) on 16 vCPUs (Intel Xeon), summing to 99 min.", "r²SCAN relaxation, 4 runs (24 atoms, spin-polarised): from 98 s to 4.6 min (both of those: 120 k-points, 6 steps) on 16 vCPUs (Intel Xeon), summing to 12 min.", "r²SCAN single point with band energies (24 atoms, 288 k-points, bands at 183 k-points, spin-polarised): 9.7 min on 16 vCPUs (Intel Xeon).", "r²SCAN single point with density of states (24 atoms, 64 k-points, 512-point k-mesh for the density of states, spin-polarised): 74 s on 16 vCPUs (Intel Xeon).", "r²SCAN+SOC single point with density of states (24 atoms, 64 k-points, 512-point k-mesh for the density of states): 8.5 min on 16 vCPUs (Intel Xeon).", "Together these used 35 vCPU-hours."]}}